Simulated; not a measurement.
{"material": "amorphous SiO₂/largely crystalline HfO₂ with an oxide layer of 75% Ba and 25% Ca", "family": "dipole layers between amorphous silica and largely crystalline hafnia", "design": {"dopant": "Ca", "codopant": "Ba", "share": 75}, "added_cations_1e14_per_cm2": {"Ba": 5.44, "Ca": 1.81}, "method": "Learned potentials made this structure. NEP89 quenched the two films, and PET-MAD relaxed them, and then, with every mass set to 25 u, melted the middle of the stack at 5000 K, held it at 3200 K for 4.5 ps, cooled it to 1400 K in 9 ps and then to 100 K, and relaxed it. r²SCAN at 500 eV (PAW, Γ point, dipole correction) then relaxed it for up to 12 steps, towards 0.12 eV/Å. Atoms tagged 0 stayed where the potentials put them, and those tagged 2 moved as one body. The undoped stacks' and crystalline oxides' values were calculated beforehand in the DFT code, with the same PAW files. A threshold shift is the vacuum step of a blank, which is the same stack with a layer of HfO₂, less this stack's.", "check_against_measurements": "This method missed its check: for six elements, differences between mean shifts were 0.32 V off, where 0.25 was allowed and predicting no change gives 0.44. That supports a large change's direction, and not its size. The other quantities are unchecked. No measured shift was compared for Ba. No measured shift was compared for Ca.", "limits": "There is no silicon channel, gate metal or fixed charge, and the layer was put at the interface by hand. The potentials have no explicit long-range electrostatics. PET-MAD's energies favour large dipoles more than r²SCAN's do, so it probably exaggerates differences between layers. The slab's free faces can set its gap. The melt's height is fixed by an assumed volume for each oxide, which the added thickness mostly repeats.", "note": "This is one small glass. Its step scatters from glass to glass by 0.6 to 1.2 V, depending on the layer, so only the mean of many is a prediction. A state's shares are as the DFT code divides it among the atoms, and another division would give other shares.", "zero_of_the_shifts": "The blank only adds HfO₂ to HfO₂, which should shift nothing, yet its vacuum step lies 0.26 ± 0.05 V from that of the stack with no layer, for an unknown cause. So the zero of these shifts is unsure by about that much, and those from the blank were mostly more negative than the measured ones.", "threshold_shift_of_all_cells_V": {"mean": -1.33, "standard_error": 0.085, "cells": 128, "mean_from_the_stack_with_no_layer": -1.065}, "r2SCAN": {"vacuum_step_hafnia_less_silica_eV": 1.019, "slab_gap_eV": 2.461, "highest_filled_state_shares": {"O": 0.93, "Si": 0.0, "Hf": 0.03, "Ca": 0.0, "Ba": 0.04}, "lowest_empty_state_shares": {"O": 0.62, "Si": 0.34, "Hf": 0.0, "Ca": 0.0, "Ba": 0.04}, "threshold_shift_V": -2.604, "largest_force_left_eV_per_angstrom": 0.21, "dopants": {"Ba": {"effective_coordination_number": 5.91, "oxygen_bond_angstrom": 2.735, "share_of_its_oxygens_on_Si": 0.67, "share_of_its_oxygens_on_Hf": 0.52}, "Ca": {"effective_coordination_number": 4.49, "oxygen_bond_angstrom": 2.251, "share_of_its_oxygens_on_Si": 0.7, "share_of_its_oxygens_on_Hf": 0.6}}, "Si_O_Si_bridges": 40, "oxygens_on_one_Si": 15, "O_O_bonds": 0}, "structure_from_the_learned_potentials": {"cell_angstrom": [10.5, 10.5, 30.0], "elements": "O O Si O O O O Si O O O Si O O O Si O Si Si O O O O O O O Si O Si Si O O O Si O O Si O Si O Si O O O O Si O O Si O Si O O O O Si O O Si O O Si Si O O Si Si O Si Si O O O Hf O Hf O Hf Hf Hf Hf Hf O O O O O Hf O O O O O O O Hf O Hf O Hf O Hf O O Hf O Hf O Hf O O O Hf O O O O Hf O O O O O Hf O Hf Hf O O O Hf O Hf O O O O Hf O Hf O O O O O Ca Ca O Ba O O O Ba O Ba O Ba O Ba Ba", "tags": "0111011001111001111101001101100101010000011001100000110001111011000011011112221212222212111212112221222111221211112221221212112112111111222221211111111111111111", "positions_angstrom": [[8.967, 6.445, 8.543], [0.973, 7.351, 15.124], [1.484, 1.729, 11.151], [4.913, 6.817, 10.06], [9.405, 0.626, 8.429], [8.409, 6.274, 13.028], [7.743, 7.313, 10.646], [9.169, 3.607, 6.674], [5.308, 5.463, 5.715], [9.482, 2.064, 17.554], [1.157, 10.14, 14.73], [0.365, 8.802, 15.351], [4.663, 7.913, 12.214], [7.286, 8.563, 8.306], [1.901, 3.538, 7.956], [2.136, 0.349, 13.65], [5.53, 6.54, 15.762], [1.983, 4.27, 9.374], [9.639, 0.033, 9.934], [3.233, 9.373, 10.188], [4.008, 9.13, 7.795], [3.579, 4.702, 9.547], [6.119, 5.39, 8.148], [0.86, 5.498, 9.216], [5.076, 0.016, 11.731], [6.09, 3.606, 13.678], [3.455, 10.267, 8.791], [8.673, 0.414, 11.143], [3.901, 9.332, 11.683], [6.698, 5.622, 6.596], [3.082, 10.198, 5.634], [0.66, 0.646, 10.288], [2.336, 0.606, 7.967], [5.696, 8.093, 16.208], [7.866, 4.524, 6.249], [3.218, 1.215, 14.403], [9.377, 0.523, 6.802], [7.292, 7.122, 6.24], [1.704, 3.716, 6.353], [3.676, 7.601, 5.5], [1.979, 0.696, 6.372], [2.723, 9.636, 12.718], [4.203, 5.146, 12.301], [3.804, 6.419, 7.68], [4.608, 0.813, 9.314], [5.461, 4.025, 12.318], [5.404, 2.754, 11.258], [8.884, 2.026, 6.35], [8.414, 7.812, 9.217], [9.402, 3.874, 8.259], [4.685, 5.792, 8.871], [0.396, 0.261, 6.224], [1.12, 1.411, 12.732], [0.536, 4.502, 17.097], [2.661, 4.949, 5.79], [9.754, 5.168, 9.164], [0.123, 4.007, 5.992], [9.028, 4.968, 10.663], [8.559, 2.602, 16.313], [6.393, 5.379, 11.592], [9.343, 8.977, 14.798], [7.172, 8.71, 6.672], [8.072, 5.972, 11.547], [3.086, 1.578, 11.174], [8.358, 9.813, 6.304], [4.127, 9.036, 6.179], [3.829, 6.07, 6.097], [2.122, 2.226, 5.796], [4.945, 6.437, 11.611], [4.632, 1.35, 10.85], [5.762, 9.239, 6.006], [9.58, 8.873, 9.653], [5.555, 4.734, 18.779], [7.172, 3.508, 19.053], [9.001, 4.525, 18.978], [3.838, 9.569, 22.965], [0.336, 5.688, 24.445], [2.085, 1.732, 24.069], [3.869, 8.652, 19.119], [7.334, 4.325, 22.975], [5.527, 5.992, 20.421], [2.086, 6.985, 24.073], [9.076, 5.735, 22.494], [7.338, 8.133, 24.5], [9.074, 0.484, 22.482], [0.336, 8.13, 24.496], [3.896, 9.882, 20.812], [0.336, 4.322, 22.971], [7.696, 1.383, 15.612], [7.475, 3.684, 16.932], [8.976, 9.894, 18.875], [5.589, 8.454, 22.685], [2.24, 4.787, 18.939], [2.085, 5.734, 22.49], [2.104, 7.474, 18.739], [0.371, 8.653, 19.025], [7.333, 2.88, 24.498], [7.335, 9.571, 22.966], [9.082, 3.208, 22.682], [9.129, 6.014, 20.371], [9.085, 8.455, 22.682], [0.335, 9.57, 22.967], [7.33, 0.438, 24.44], [0.347, 7.18, 20.554], [7.297, 8.485, 19.186], [9.115, 7.35, 18.756], [9.082, 1.734, 24.068], [5.584, 3.208, 22.684], [2.014, 0.861, 20.273], [5.587, 5.737, 22.492], [3.791, 1.885, 20.447], [5.614, 9.976, 18.837], [0.418, 3.633, 18.89], [5.57, 2.169, 18.689], [3.837, 0.435, 24.438], [2.087, 3.205, 22.679], [0.336, 2.878, 24.491], [9.084, 0.658, 20.415], [5.583, 0.485, 22.48], [3.836, 8.129, 24.496], [7.212, 4.564, 20.83], [2.086, 8.455, 22.681], [5.548, 7.425, 18.993], [5.587, 6.984, 24.078], [7.293, 9.841, 20.853], [3.82, 3.386, 18.943], [5.584, 1.731, 24.068], [7.381, 7.072, 20.652], [3.907, 4.602, 20.835], [0.328, 0.437, 24.438], [5.569, 0.785, 20.318], [0.143, 1.904, 20.238], [2.102, 6.097, 20.421], [0.219, 9.074, 16.97], [2.129, 9.982, 18.864], [0.332, 9.864, 20.783], [7.333, 5.688, 24.456], [9.085, 6.985, 24.078], [3.833, 2.877, 24.498], [3.836, 4.321, 22.972], [2.083, 0.482, 22.486], [4.29, 8.564, 16.988], [3.836, 5.687, 24.447], [3.789, 7.191, 20.657], [2.032, 2.255, 18.644], [5.608, 4.384, 15.919], [8.597, 10.066, 16.648], [7.49, 1.878, 20.258], [2.699, 6.198, 16.573], [3.811, 3.495, 16.87], [7.101, 8.346, 17.099], [9.425, 3.281, 15.115], [8.514, 2.264, 13.065], [1.368, 3.277, 10.55], [1.426, 2.336, 16.046], [5.935, 9.148, 14.982], [9.213, 5.985, 16.133], [0.373, 4.64, 20.776], [5.006, 0.728, 16.312], [7.573, 8.928, 13.089]]}, "structure_after_r2SCAN": {"cell_angstrom": [10.5, 10.5, 30.0], "elements": "O O Si O O O O Si O O O Si O O O Si O Si Si O O O O O O O Si O Si Si O O O Si O O Si O Si O Si O O O O Si O O Si O Si O O O O Si O O Si O O Si Si O O Si Si O Si Si O O O Hf O Hf O Hf Hf Hf Hf Hf O O O O O Hf O O O O O O O Hf O Hf O Hf O Hf O O Hf O Hf O Hf O O O Hf O O O O Hf O O O O O Hf O Hf Hf O O O Hf O Hf O O O O Hf O Hf O O O O O Ca Ca O Ba O O O Ba O Ba O Ba O Ba Ba", "tags": "0111011001111001111101001101100101010000011001100000110001111011000011011112221212222212111212112221222111221211112221221212112112111111222221211111111111111111", "positions_angstrom": [[8.967, 6.445, 8.543], [0.887, 7.964, 14.655], [1.465, 1.777, 11.073], [4.93, 6.823, 10.046], [9.405, 0.626, 8.429], [8.452, 6.446, 13.005], [7.726, 7.334, 10.618], [9.169, 3.607, 6.674], [5.308, 5.463, 5.715], [9.656, 2.859, 17.396], [1.523, 10.67, 14.837], [0.435, 9.431, 15.042], [4.628, 7.972, 12.181], [7.286, 8.563, 8.306], [1.901, 3.538, 7.956], [2.33, 0.714, 13.556], [5.65, 7.276, 15.317], [1.981, 4.291, 9.365], [9.644, 0.004, 9.917], [3.215, 9.393, 10.192], [4.008, 9.13, 7.795], [3.574, 4.71, 9.529], [6.119, 5.39, 8.148], [0.86, 5.498, 9.216], [5.088, 0.082, 11.687], [6.058, 3.714, 13.719], [3.455, 10.267, 8.791], [8.623, 0.357, 11.07], [3.907, 9.416, 11.69], [6.698, 5.622, 6.596], [3.082, 10.198, 5.634], [0.642, 0.648, 10.267], [2.336, 0.606, 7.967], [5.783, 8.806, 15.861], [7.866, 4.524, 6.249], [3.436, 1.758, 13.968], [9.377, 0.523, 6.802], [7.292, 7.122, 6.24], [1.704, 3.716, 6.353], [3.676, 7.601, 5.5], [1.979, 0.696, 6.372], [2.782, 9.855, 12.733], [4.202, 5.2, 12.263], [3.804, 6.419, 7.68], [4.608, 0.813, 9.314], [5.446, 4.061, 12.34], [5.391, 2.816, 11.245], [8.884, 2.026, 6.35], [8.414, 7.812, 9.217], [9.402, 3.874, 8.259], [4.685, 5.792, 8.871], [0.396, 0.261, 6.224], [1.129, 1.564, 12.65], [0.659, 5.197, 16.721], [2.661, 4.949, 5.79], [9.754, 5.168, 9.164], [0.123, 4.007, 5.992], [9.026, 5.01, 10.663], [8.736, 3.248, 16.102], [6.414, 5.444, 11.635], [9.553, 9.975, 14.345], [7.172, 8.71, 6.672], [8.085, 6.026, 11.562], [3.061, 1.643, 11.028], [8.358, 9.813, 6.304], [4.127, 9.036, 6.179], [3.829, 6.07, 6.097], [2.122, 2.226, 5.796], [4.964, 6.492, 11.61], [4.628, 1.41, 10.831], [5.762, 9.239, 6.006], [9.613, 8.854, 9.596], [5.686, 5.507, 18.386], [7.298, 4.275, 18.727], [9.118, 5.316, 18.617], [3.936, 10.368, 22.616], [0.435, 6.486, 24.096], [2.183, 2.531, 23.719], [3.948, 9.4, 18.777], [7.432, 5.124, 22.626], [5.62, 6.759, 20.072], [2.184, 7.783, 23.724], [9.174, 6.534, 22.144], [7.436, 8.931, 24.151], [9.172, 1.283, 22.133], [0.434, 8.929, 24.147], [3.975, 10.667, 20.435], [0.434, 5.12, 22.621], [7.811, 1.992, 15.591], [7.676, 4.411, 16.597], [9.095, 10.645, 18.542], [5.687, 9.253, 22.335], [2.334, 5.536, 18.585], [2.183, 6.533, 22.141], [2.196, 8.208, 18.398], [0.453, 9.374, 18.731], [7.432, 3.678, 24.148], [7.434, 10.369, 22.616], [9.18, 4.007, 22.332], [9.21, 6.773, 20.049], [9.183, 9.253, 22.332], [0.433, 10.368, 22.618], [7.428, 1.236, 24.09], [0.44, 7.948, 20.228], [7.38, 9.24, 18.895], [9.164, 8.1, 18.47], [9.18, 2.533, 23.718], [5.682, 4.007, 22.335], [2.13, 1.602, 19.926], [5.685, 6.535, 22.142], [3.898, 2.657, 20.093], [5.707, 10.742, 18.475], [0.518, 4.36, 18.562], [5.682, 2.951, 18.342], [3.935, 1.234, 24.089], [2.186, 4.004, 22.329], [0.434, 3.677, 24.142], [9.211, 1.442, 20.066], [5.681, 1.284, 22.131], [3.934, 8.928, 24.146], [7.324, 5.346, 20.468], [2.184, 9.254, 22.332], [5.641, 8.193, 18.666], [5.686, 7.782, 23.729], [7.389, 10.633, 20.494], [3.912, 4.149, 18.616], [5.682, 2.529, 23.719], [7.456, 7.852, 20.353], [4.014, 5.376, 20.462], [0.426, 1.236, 24.089], [5.679, 1.555, 19.963], [0.281, 2.68, 19.938], [2.198, 6.85, 20.074], [0.16, 9.468, 16.65], [2.187, 10.719, 18.492], [0.434, 10.642, 20.44], [7.431, 6.487, 24.106], [9.183, 7.784, 23.728], [3.931, 3.676, 24.148], [3.934, 5.12, 22.623], [2.181, 1.281, 22.136], [4.384, 9.258, 16.629], [3.934, 6.486, 24.098], [3.878, 7.963, 20.31], [2.15, 2.996, 18.29], [5.745, 5.129, 15.752], [8.682, 10.626, 16.356], [7.608, 2.653, 19.906], [2.717, 6.935, 16.217], [3.887, 4.264, 16.519], [7.181, 9.003, 16.761], [9.615, 3.682, 14.812], [8.684, 2.138, 13.125], [1.311, 3.314, 10.496], [1.632, 3.079, 15.681], [6.066, 9.877, 14.65], [9.301, 6.628, 15.968], [0.469, 5.416, 20.422], [5.169, 1.494, 15.993], [7.645, 9.072, 12.93]]}, "run_times": ["melt and quench of 2 cells with the learned potential PET-MAD, 64 runs (160 atoms): 2,040 to 4,809 s each on 4 vCPUs (AMD EPYC, Intel Xeon).", "r²SCAN relaxation, 128 runs (160 atoms): 93 to 1,182 s each on 16 vCPUs (AMD EPYC, Intel Xeon).", "HSE06 single point, 4 runs (160 atoms): 399 to 710 s each on 16 vCPUs (AMD EPYC, Intel Xeon)."]}